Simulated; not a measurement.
{"formula": "Cs3AuF7", "space_group": "P4/mbm", "property": "band gap and magnetic moments under pressure", "method": {"name": "r²SCAN, from cells of slightly less and more volume with the shape and atoms relaxed, at 0 K", "program": "dft", "known_error": "In our tests of r²SCAN on nine mostly stiff crystals without moments, the gap's dE/d ln V was on average 1.0 eV from the measured one and its dE/dP 7 meV per GPa, though a soft crystal's error per GPa can be many times that, and those tests say nothing of a magnet's slopes."}, "notes": ["The slopes leave out spin–orbit coupling, which can change them.", "The remaining notes are on the crystal's structure and ground state.", "r²SCAN can choose the wrong magnetic order, or give one to a crystal that really has none."], "caution": "Some of these results are doubtful; see the notes after them.", "structure": {"cell": {"a": 8.408, "c": 6.511}, "sites": [["Cs", "2a", 0, 0, 0], ["Cs", "4h", 0.1853, 0.6853, 0.5], ["Au", "2d", 0, 0.5, 0], ["F", "2b", 0, 0, 0.5], ["F", "4g", 0.1612, 0.6612, 0], ["F", "8k", 0.3801, 0.8801, 0.2265]], "relaxed_in": "r²SCAN", "starting_structure": "a calculated one from the Alexandria database"}, "values": {"gap_slope_with_pressure_meV_per_GPa": -15.0, "gap_slope_with_log_volume_eV": 0.37, "least_direct_gap_slope_with_log_volume_eV": 0.49, "log_moment_slope_with_log_volume": 0.02, "hydrostatic_bulk_modulus_GPa": 24.5}, "ground_state": {"method": "r²SCAN", "program": "dft", "energy_above_hull_meV_per_atom": 10, "band_gap_eV": 0.75, "band_gap_with_spin_orbit_eV": 0.71, "magnetic_order": "ferromagnetic", "kind_of_order_is_decided_in_this_method": false}, "notes_on_the_results": {"notes": ["With 2% less and more volume (steps of 0.02 in ln V), and the shape and atoms relaxed, in the same magnetic order, the pressure changes by +0.52 and −0.46 GPa, which is a bulk modulus of 24.5 GPa. Each 1% of volume changes a by 0.38% and c by 0.25%.", "The r²SCAN gap changes by −11 meV when squeezed and by +4 meV when stretched, so dE/d ln V is 0.37 eV and dE/dP is −15.0 meV per GPa. The two sides differ, so that slope is rough.", "The least direct gap changes by −11 meV when squeezed and by +9 meV when stretched, so its dE/d ln V is 0.49 eV and its dE/dP is −20.1 meV per GPa.", "The integral of the spin density's size, which is 0.10 μB per atom, changes by −0.05% when squeezed and by +0.04% when stretched, so d ln m/d ln V is 0.02. The net moment doesn't change.", "A small strain leads to a lower energy, so the structure may be unstable, and these results are for it with its symmetry kept.", "A slope of under 1 eV in the volume is within the method's error, so even its sign is unsure.", "The remaining notes are on the crystal's structure and ground state.", "The magnetic order is undecided, since the lowest states are too close to rank with confidence.", "The gap depends on the order: in r²SCAN and on the same k-points, another state, with opposed spins and no net moment, has a gap that is 0.06 eV wider.", "Without a U, the gap in r²SCAN of a compound with moments on an open d shell can be several times too narrow."]}, "run_times": {"this_property": ["r²SCAN relaxation in a fixed cell, 5 runs (22 atoms, 96 k-points, spin-polarised): from 27 s (1 step) to 65 s (4 steps) on 16 vCPUs (Intel Xeon), summing to 3.3 min.", "r²SCAN single point with band energies, 3 runs (22 atoms, 96 k-points, spin-polarised): from 22 s (bands at 31 k-points) to 77 s (bands at 32 k-points) on 16 vCPUs (Intel Xeon), summing to 2.1 min.", "Together these used 86 vCPU-minutes."]}}